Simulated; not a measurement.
{"material": "amorphous W₇₅Al₁₈Ta₇", "family": "amorphous metals", "design": {"base": "W", "second": "Ta", "second_percent": 7, "third": "Al", "third_percent": 18, "fourth": null, "fourth_percent": 0}, "nominal_atomic_percent": {"Al": 18.0, "Ta": 7.0, "W": 75.0}, "method": "One cell of this glass, which learned potentials quenched from the melt and DFT then relaxed. One cell's values scatter about the glass's. So fast a quench leaves more disorder than a real glass has, and the composition may really crystallise or unmix. VASP then calculated the cells in r²SCAN at one k-point, without spin. A cell counts as relaxed if no force is over 0.15 eV/Å. For the moduli, our DFT code relaxed the atoms of this cell further, to a tolerance of 0.01 eV/Å, in r²SCAN at one k-point, at VASP's volume and with spin treated as in VASP. No atom moved by more than 0.02 Å. Our DFT code then relaxed the atoms again under each of six strains, at ±1%. A cell gives no moduli if an atom then moves by over 0.15 Å. One k-point is coarse for a metal, so a finer mesh could move the moduli either way. The moduli are Voigt's averages, an upper bound. Neighbours are counted within the mean of their solid-angle shells, and their means are over the atoms. The mean bond length averages each kind of bond's median. The formation energy is from the elements' crystals and molecules, whose runs had their own cutoff and k-meshes, with no correction.", "check_against_measurements": {"summary": "Against measurements on amorphous metals, this method's mean error, and its root-mean-square error in a change, were: density 3% high and 9% (31 cases); Young's modulus 9% low and 17% (58 cases, and 2 with no value). Over amorphous materials of all sorts, they were 1% high and 2% for 50 bond lengths, and 1% high and 13% for 53 coordination numbers. No formation energy or thermal conductivity was compared. Magnetisations were compared almost only for alloys rich in Fe, Co and Ni. The spins start parallel, so a dilute alloy can keep a moment here and really be no ferromagnet, as Co₄₅Y₅₅ did, with 0.12 T. Moduli for which DFT relaxed the atoms under strain, as here, weren't compared with measurements. In those that were, a learned potential proposed how the atoms shift, which relaxes them less fully, and so gives stiffer values. So this record's method is probably further below measured moduli, on average, than that comparison shows.", "properties": {"density": {"bar": "missed, with an error in a change of 9%, against a bar of 5.5% and 80% for predicting no change", "least_change_taken_as_resolved": "10%"}, "Young's modulus": {"bar": "unchecked", "least_change_taken_as_resolved": "22%"}}}, "known_limit": "The mean bond length averages each kind of bond's median length, by their numbers. So it isn't a true mean, and can't show a tail of long bonds.", "atoms_in_the_cell": {"Al": 19, "Ta": 7, "W": 77}, "density_g_per_cm3": 15.839, "youngs_modulus_gpa": 183.443, "mean_coordination": 12.738, "mean_bond_length_angstrom": 2.871, "formation_energy_ev_per_atom": 0.245, "bulk_modulus_gpa": 240.412, "shear_modulus_gpa": 66.812, "failures": [], "structure_from_the_learned_potential": {"cubic_cell_side_angstrom": 11.868, "positions_angstrom": {"Al": [[9.771, 1.62, 3.224], [3.114, 8.07, 1.434], [10.524, 8.48, 1.324], [8.498, 8.112, 2.911], [1.086, 4.484, 9.302], [7.943, 5.411, 3.489], [4.545, 1.473, 0.757], [0.077, 0.556, 2.005], [1.823, 7.943, 3.761], [8.125, 4.575, 6.052], [6.898, 7.205, 4.915], [0.863, 6.935, 1.552], [4.229, 0.024, 10.475], [6.963, 9.303, 8.099], [6.251, 11.202, 6.31], [4.632, 6.777, 11.478], [9.667, 3.532, 11.122], [3.815, 11.111, 5.557], [11.683, 7.131, 9.11]], "Ta": [[9.67, 2.213, 6.284], [5.326, 4.788, 4.597], [7.385, 6.641, 7.604], [4.571, 7.652, 8.879], [8.058, 9.833, 0.682], [10.242, 4.147, 4.345], [0.406, 2.001, 11.275]], "W": [[11.737, 8.73, 6.569], [3.696, 9.825, 3.314], [7.068, 1.72, 7.117], [11.042, 8.704, 3.861], [7.488, 2.75, 4.263], [11.088, 10.877, 11.78], [6.642, 9.926, 3.506], [11.247, 3.26, 1.629], [5.073, 10.845, 1.186], [6.778, 0.34, 11.444], [1.795, 10.985, 7.291], [2.952, 2.425, 10.412], [3.365, 5.373, 2.326], [2.743, 8.497, 6.14], [1.908, 8.812, 8.767], [1.863, 4.663, 0.148], [2.777, 0.45, 3.121], [4.072, 1.038, 7.897], [2.089, 6.776, 10.508], [9.463, 6.896, 5.279], [5.294, 8.809, 6.026], [8.176, 3.931, 8.661], [7.057, 3.037, 11.719], [2.279, 11.636, 0.523], [5.396, 0.471, 3.433], [4.272, 10.261, 8.238], [10.764, 0.644, 9.486], [8.473, 9.394, 5.525], [11.629, 0.584, 6.894], [0.752, 8.851, 11.347], [2.977, 3.2, 4.144], [8.608, 3.569, 1.836], [10.566, 11.4, 4.85], [2.083, 2.55, 1.6], [7.405, 7.73, 10.286], [0.662, 3.768, 6.263], [1.661, 11.453, 9.872], [9.506, 1.02, 0.379], [0.166, 6.455, 5.187], [1.374, 1.912, 8.448], [5.879, 9.729, 10.591], [11.161, 5.707, 11.825], [1.248, 10.672, 4.697], [4.538, 7.401, 3.774], [6.399, 11.767, 8.88], [0.333, 1.991, 4.274], [9.342, 5.953, 9.767], [8.637, 10.56, 9.98], [5.024, 2.011, 5.443], [3.204, 3.769, 7.078], [7.462, 0.76, 2.009], [2.262, 1.347, 5.874], [3.808, 5.011, 9.46], [2.658, 5.72, 5.047], [5.759, 3.952, 7.402], [5.841, 8.317, 1.465], [4.477, 4.027, 0.132], [6.07, 5.622, 1.57], [8.97, 11.301, 7.396], [8.44, 6.526, 0.653], [10.787, 3.099, 8.603], [0.952, 9.815, 2.095], [8.031, 0.218, 4.709], [5.561, 3.145, 2.501], [6.404, 5.272, 10.147], [4.735, 6.295, 6.666], [1.89, 6.377, 7.571], [9.54, 10.72, 2.644], [0.934, 4.708, 3.229], [9.447, 8.377, 8.051], [3.401, 9.359, 11.044], [10.4, 6.095, 2.56], [8.386, 1.525, 9.547], [10.479, 5.424, 7.296], [5.572, 2.465, 9.717], [11.345, 9.979, 8.933], [9.982, 8.354, 10.74]]}}, "structure_relaxed_by_dft": {"cubic_cell_side_angstrom": 11.866, "positions_angstrom": {"Al": [[9.74, 1.624, 3.229], [3.12, 7.926, 1.42], [10.517, 8.504, 1.369], [8.477, 8.143, 2.939], [0.974, 4.491, 9.39], [7.898, 5.435, 3.474], [4.563, 1.539, 0.729], [11.861, 0.51, 1.991], [1.853, 7.969, 3.774], [8.135, 4.621, 6.042], [6.901, 7.245, 4.914], [0.857, 6.897, 1.633], [4.247, 0.022, 10.511], [6.97, 9.282, 8.101], [6.24, 11.206, 6.34], [4.725, 6.884, 11.407], [9.803, 3.494, 11.043], [3.815, 11.071, 5.534], [11.722, 7.122, 9.188]], "Ta": [[9.646, 2.102, 6.193], [5.343, 4.791, 4.591], [7.385, 6.622, 7.628], [4.559, 7.609, 8.834], [8.039, 9.883, 0.676], [10.198, 4.137, 4.339], [0.377, 1.852, 11.296]], "W": [[11.794, 8.601, 6.649], [3.712, 9.803, 3.216], [7.088, 1.692, 7.161], [11.036, 8.752, 3.893], [7.466, 2.801, 4.287], [11.082, 10.849, 11.767], [6.663, 10.038, 3.473], [11.237, 3.239, 1.603], [5.128, 10.934, 1.211], [6.795, 0.371, 11.437], [1.793, 10.977, 7.322], [2.939, 2.358, 10.476], [3.371, 5.272, 2.321], [2.743, 8.489, 6.174], [1.968, 8.771, 8.801], [1.833, 4.625, 0.15], [2.573, 0.358, 3.136], [4.076, 1.062, 7.894], [2.152, 6.732, 10.527], [9.452, 6.891, 5.274], [5.292, 8.811, 6.033], [8.208, 3.923, 8.636], [7.109, 3.117, 11.692], [2.247, 11.623, 0.532], [5.223, 0.631, 3.372], [4.275, 10.231, 8.284], [10.742, 0.629, 9.428], [8.479, 9.41, 5.525], [11.707, 0.632, 6.837], [0.745, 8.812, 11.335], [3.057, 3.109, 4.051], [8.632, 3.631, 1.818], [10.509, 11.347, 4.915], [2.05, 2.481, 1.579], [7.389, 7.703, 10.342], [0.677, 3.792, 6.161], [1.647, 11.462, 9.865], [9.524, 1.067, 0.381], [0.161, 6.415, 5.124], [1.413, 1.953, 8.43], [5.869, 9.722, 10.638], [11.1, 5.695, 0.036], [1.218, 10.59, 4.774], [4.543, 7.426, 3.761], [6.423, 11.733, 8.908], [0.324, 1.936, 4.23], [9.34, 5.934, 9.789], [8.639, 10.547, 9.993], [5.071, 2.059, 5.488], [3.238, 3.806, 6.943], [7.419, 0.863, 2.022], [2.294, 1.368, 5.851], [3.747, 4.95, 9.394], [2.663, 5.682, 4.972], [5.79, 3.969, 7.426], [5.808, 8.381, 1.457], [4.501, 4.088, 0.057], [6.023, 5.713, 1.566], [9.032, 11.287, 7.45], [8.445, 6.544, 0.661], [10.798, 3.105, 8.448], [0.972, 9.789, 2.09], [7.967, 0.22, 4.704], [5.643, 3.192, 2.449], [6.359, 5.263, 10.065], [4.72, 6.308, 6.607], [1.847, 6.33, 7.554], [9.446, 10.77, 2.679], [0.936, 4.614, 3.223], [9.455, 8.364, 8.096], [3.377, 9.374, 11.127], [10.374, 6.139, 2.645], [8.412, 1.553, 9.587], [10.535, 5.597, 7.356], [5.556, 2.423, 9.734], [11.381, 9.957, 8.929], [9.99, 8.332, 10.767]]}}, "run_times": ["tight r²SCAN relaxation in our DFT code, 6 runs (97 to 103 atoms): 26 to 37 s each on 16 vCPUs (AMD EPYC).", "r²SCAN relaxations in our DFT code at a strain of each sign, 21 runs (97 to 103 atoms): 47 to 185 s each on 16 vCPUs (AMD EPYC, Intel Xeon)."]}